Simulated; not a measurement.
{"formula": "Zn2Ga6Sn", "space_group": "P4/mmm", "property": "electric field gradients and quadrupole couplings", "method": {"name": "r²SCAN", "program": "dft", "known_error": "In our tests on 74 crystals, 83 quadrupole couplings of various elements lay typically 10% from the measured ones, and within 25% four times in five, though small ones can be far off."}, "notes": ["The gradients are for atoms at rest. Vzz is the tensor's principal value of largest size. A coupling is the size of eQVzz/h, for the isotope's tabulated quadrupole moment Q (Stone, IAEA, INDC(NDS)-0833, 2021). A site's number counts its element's sites in the structure's order.", "Spin–orbit coupling is left out, which can move the gradients at and beside Sn. In our tests it moved some heavy elements' by next to nothing, and Bi's in Bi₂Se₃ by over half.", "The remaining notes are on the crystal's structure and ground state.", "r²SCAN puts grey tin, the reference for Sn, about 0.1 eV per atom too far below white tin, the metal (against the real difference in Mehl et al., arXiv:2010.07168). So a metal's formation energy can be about 0.1 eV too high for each Sn atom, as our fit to measured intermetallics also finds, with a wide scatter. That changes its energy above the hull only where elemental Sn is a competing phase."], "caution": "Some of these results are doubtful; see the notes after them.", "values": {"sites": {"Zn": {"Vzz_1e21_V_per_m2": -3.04, "asymmetry": 0.0, "isotope": "67Zn", "quadrupole_coupling_size_MHz": 8.96, "highest_NQR_line_MHz": 2.69}, "Ga1": {"Vzz_1e21_V_per_m2": 1.96, "asymmetry": 0.0, "Vzz_axis": "along c", "isotope": "69Ga", "quadrupole_coupling_size_MHz": 8.08, "highest_NQR_line_MHz": 4.04}, "Ga2": {"Vzz_1e21_V_per_m2": 2.92, "asymmetry": 0.0, "Vzz_axis": "along c", "isotope": "69Ga", "quadrupole_coupling_size_MHz": 12.1, "highest_NQR_line_MHz": 6.03}, "Ga3": {"Vzz_1e21_V_per_m2": -2.84, "asymmetry": 0.6, "Vzz_axis": "at right angles to c", "isotope": "69Ga", "quadrupole_coupling_size_MHz": 11.8, "highest_NQR_line_MHz": 6.22}, "Sn": {"Vzz_1e21_V_per_m2": 5.57, "asymmetry": 0.0}}}, "structure": {"cell": {"a": 3.928, "c": 10.706}, "sites": [["Zn", "2g", 0, 0, 0.384], ["Ga", "1a", 0, 0, 0], ["Ga", "1c", 0.5, 0.5, 0], ["Ga", "4i", 0, 0.5, 0.2141], ["Sn", "1d", 0.5, 0.5, 0.5]], "relaxed_in": "r²SCAN", "starting_structure": "a calculated one from the Alexandria database"}, "ground_state": {"method": "r²SCAN", "program": "dft", "energy_above_hull_meV_per_atom": 145, "magnetic_order": "none"}, "notes_on_the_results": {"notes": ["By Löwdin's projections, Ga1's p orbital along the axis of Vzz holds 0.55 electrons, and the two across it 0.61 each on average; Ga2's p orbital along the axis of Vzz holds 0.54 electrons, and the two across it 0.61 each on average; Ga3's p orbital along the axis of Vzz holds 0.73 electrons, and the two across it 0.67 each on average. These counts move charge from anions to cations, so they compare only between sites with like neighbours, and to about 0.03 electron. In our tests an imbalance of under 0.2 electron followed the gradient poorly.", "At Zn and Sn, a coarser mesh of k-points may change the gradient by up to a quarter, or by 0.04 × 10²¹ V/m² where it is small."]}, "run_times": {"this_property": ["r²SCAN single point with electric field gradients (9 atoms, 2,420 k-points): 21 s on 16 vCPUs (Intel Xeon).", "r²SCAN single point with electric field gradients (9 atoms, 1,152 k-points): 53 s on 4 vCPUs (Intel Xeon).", "r²SCAN single point (9 atoms, 588 k-points): 40 s on 4 vCPUs (Intel Xeon).", "Together these used 12 vCPU-minutes."]}}